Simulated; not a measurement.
{"formula": "K2HgPdBr6", "space_group": "P2_1/c", "property": "relaxed structure and formation energy", "method": {"name": "r²SCAN+rVV10", "program": "dft"}, "notes": ["A learned potential took the relaxation's first steps, and DFT finished it. No distortion of lower symmetry was looked for, except any that an order of spins or orbitals brings, so the crystal may be unstable against one.", "The values with spin–orbit coupling rest on a further run, with no atom moved. All the others leave it out.", "The hull is built from a list of measured and predicted phases of these elements, in the same method. Most of those were relaxed by a learned potential and then loosely by DFT, which in a few left the potential's cell as it was.", "In our tests the cohesive energies of 22 transition metals missed by 0.4 eV per atom on average, and a compound carries its elements' errors in proportion.", "A label such as Br1 counts that element's sites, in the structure's order.", "Our list of phases has no other structure of this formula, so none was compared.", "In our tests on compounds of Rh, Ir, Pd, Pt or Au with oxygen or a halogen, the gap in r²SCAN+rVV10 was typically 30 to 50% narrower than HSE06's, which may itself be too wide."], "values": {"formation_energy_eV_per_atom": -1.072, "energy_above_hull_meV_per_atom": 18, "cohesive_energy_eV_per_atom": 2.66, "band_gap_eV": 1.16, "gap_is_direct": false, "least_direct_gap_eV": 1.26, "density_g_per_cm3": 4.64, "volume_Å3_per_atom": 30.94, "magnetic_order": "none", "formation_energy_with_spin_orbit_eV_per_atom": -1.068, "band_gap_with_spin_orbit_eV": 1.11, "least_direct_gap_with_spin_orbit_eV": 1.24, "dimensions_of_bonding": 3, "is_polar": false, "nearest_neighbours_Å": {"Pd–Br": 2.46, "Hg–Br": 2.5, "K–Br": 3.28}, "neighbours": {"K": "8 Br at 3.28 to 3.96 Å [3 more Br at 4.53 to 4.66 Å]", "Hg": "6 Br (2 at 2.50, 2 at 3.05 and 2 at 3.15 Å, the nearest two 180° apart)", "Pd": "6 Br (2 at 2.46, 2 at 2.48 and 2 at 3.06 Å) [PdBr₄ square]", "Br1": "1 Hg at 2.50 Å, 1 Pd at 3.06 Å and 3 K (1 at 3.39, 1 at 3.52 and 1 at 3.61 Å)", "Br2": "1 Pd at 2.48 Å, 1 Hg at 3.15 Å and 3 K (1 at 3.28, 1 at 3.51 and 1 at 3.96 Å)", "Br3": "1 Pd at 2.46 Å, 1 Hg at 3.05 Å and 2 K at 3.28 and 3.29 Å"}, "lowest_mixture_of_other_formulas": [{"formula": "KHgBr3", "space_group": "Pnma", "share_of_atoms": 0.5, "formation_energy_eV_per_atom": -1.136, "structure_is_by_analogy": true}, {"formula": "K2PdBr4", "space_group": "P4/mmm", "share_of_atoms": 0.35, "formation_energy_eV_per_atom": -1.32, "structure_is_from": "the Materials Project"}, {"formula": "PdBr2", "space_group": "P2_1/c", "share_of_atoms": 0.15, "formation_energy_eV_per_atom": -0.4, "structure_is_by_analogy": true}], "energy_above_that_mixture_meV_per_atom": 18}, "structure": {"cell": {"a": 7.827, "b": 7.541, "c": 12.807, "beta": 125.06}, "sites": [["K", "4e", 0.2282, 0.0526, 0.7431], ["Hg", "2a", 0, 0, 0], ["Pd", "2d", 0.5, 0, 0.5], ["Br", "4e", 0.15, 0.2613, 0.9587], ["Br", "4e", 0.2638, 0.7563, 0.9427], ["Br", "4e", 0.3789, 0.0336, 0.2762]], "relaxed_in": "r²SCAN+rVV10", "before_relaxation": {"source": "a calculated one from the Alexandria database", "space_group": "P2_1/c", "cell": {"a": 7.982, "b": 7.807, "c": 13.282, "beta": 125.12}, "sites": [["K", "4e", 0.2299, 0.0269, 0.7399], ["Hg", "2a", 0, 0, 0], ["Pd", "2d", 0.5, 0, 0.5], ["Br", "4e", 0.1705, 0.2446, 0.9679], ["Br", "4e", 0.2388, 0.7312, 0.9273], ["Br", "4e", 0.3808, 0.0606, 0.2846]]}}, "notes_on_the_results": {"notes": ["Through its 6 Br, Hg shares corners with 6 Pd. Through its 6 Br, Pd shares corners with 6 Hg. That count leaves out K.", "The formation energy is relative to bcc K, solid Hg, fcc Pd (ferromagnetic in r²SCAN+rVV10, unlike the real metal; the moments lower that metal by about 10 meV per Pd atom) and solid Br₂.", "No moments survive from a start with parallel spins.", "The band gap is indirect, from Γ to a point near k = (0.43, 0, 0.02). The least direct gap lies at a point near k = (0.03, 0.28, −0.07). Here k is in the reciprocal axes of the conventional cell."], "on_the_method": {"known_error": "On compounds with a large volume per atom in our tests, it missed measured formation enthalpies by 0.06 eV per atom and volumes by 1.7% on average. Its competing phases and elements may have used any of our builds. Put on one zero, their energies agreed within 0.13 meV per atom in nine of ten, but about one magnetic run in fifty ended in another state."}}, "run_times": {"relaxation_and_ground_state": ["The learned potential PET-MAD, first guess at the structure, which DFT may not use (20 atoms): 16 s on 4 vCPUs (Intel Xeon).", "r²SCAN+rVV10 single point, 2 runs (20 atoms): 10 s (18 k-points, spin-polarised) and 14 s (72 k-points) on 16 vCPUs (Intel Xeon).", "r²SCAN+rVV10 single point (20 atoms, 12 k-points): 13 s on 4 vCPUs (Intel Xeon).", "r²SCAN+rVV10 relaxation (20 atoms, 18 k-points, 8 steps): 32 s on 16 vCPUs (Intel Xeon).", "r²SCAN+rVV10 single point with band energies, 3 runs (20 atoms, 18 k-points): from 11 s (bands at 15 k-points) to 25 s (bands at 48 k-points) on 16 vCPUs (Intel Xeon), summing to 61 s.", "r²SCAN+rVV10+SOC single point with band energies (20 atoms, 12 k-points, bands at 16 k-points): 32 s on 16 vCPUs (Intel Xeon).", "Together these used 42 vCPU-minutes."]}}